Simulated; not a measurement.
{"formula": "PbAc2MgO6", "space_group": "P2_1/c", "property": "spin–orbit splittings at the band edges", "method": {"name": "r²SCAN with spin–orbit coupling", "program": "dft", "known_error": "In our tests on 11 semiconductors with no atom heavier than tellurium, r²SCAN's split-off energies were typically 5% under the measured ones (in Carrier and Wei, arXiv:cond-mat/0403409), while its gaps are usually too narrow, and its spin splittings have had only one test against measurement (Sakano et al., arXiv:1205.3005)."}, "notes": ["The bands, and so the gap, were made self-consistent with spin–orbit coupling, with no atom moved.", "The crystal has an inversion, which with time reversal keeps every level twofold, so no band's spins are split.", "Coordinates of k are in the reciprocal axes of the conventional cell.", "The remaining notes are on the crystal's structure and ground state.", "The gap in r²SCAN is typically 20 to 30% too narrow, by our tests."], "structure": {"cell": {"a": 5.84, "b": 5.911, "c": 10.118, "beta": 125.03}, "sites": [["Pb", "2a", 0, 0, 0], ["Mg", "2d", 0.5, 0, 0.5], ["Ac", "4e", 0.2599, 0.0392, 0.7506], ["O", "4e", 0.1691, 0.0252, 0.2547], ["O", "4e", 0.2606, 0.7067, 0.0461], ["O", "4e", 0.3406, 0.2144, 0.0466]], "relaxed_in": "r²SCAN", "starting_structure": "a calculated one from the Alexandria database"}, "values": {"r²SCAN_gap_without_the_coupling_eV": 2.62, "r²SCAN_gap_with_the_coupling_eV": 2.61, "valence_top_at": "zone-boundary point k = (0.5, 0, 0)", "conduction_bottom_at": "Γ", "valence_spin_splitting_meV": 0, "valence_spin_splitting_coefficient_α_eV_Å": 0, "conduction_spin_splitting_meV": 0, "conduction_spin_splitting_coefficient_α_eV_Å": 0}, "ground_state": {"method": "r²SCAN", "program": "dft", "energy_above_hull_meV_per_atom": 0, "magnetic_order": "none"}, "notes_on_the_results": {"notes": ["Without the coupling, neither edge is a threefold level that lies clear of the other bands, so no split-off energy is given."]}, "run_times": {"this_property": ["r²SCAN+SOC single point with band energies (20 atoms, 36 k-points, with a search for the band edges over many further k-points): 7.2 min on 16 vCPUs (Intel Xeon)."]}}